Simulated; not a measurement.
{"material": "Pmmn Cu₃Al(001) on P6/mmm YCu₅(10-10)", "family": "joints between two conductors", "design": {"substrate": "YCu5", "film": "Cu3Al", "fit": 1}, "method": "One abrupt interface between two stoichiometric slabs in vacuum, at 0 K, with the film strained to the substrate. Each crystal was relaxed beforehand in r²SCAN+rVV10 in VASP. The learned potential PET-MAD ranked its faces and endings, and with D3 chose the arrangement, and but for a ferromagnet set the film's thinning and inner displacements and each slab's far face, which DFT holds as they are. r²SCAN+rVV10 in our DFT code (PAW, 480 eV, dipole correction) relaxed up to 6 Å on each side of the interface, and the same atoms of each slab alone, for up to three pairs of endings. The values are those of the pair with the highest work of separation less what its two cuts cost in the potential.", "check_against_measurements": {"summary": "The works were compared with published values for 30 pairs. The 6 pairs of solid elements, whose values rest on estimated surface energies, were 0.27 J/m² off (root mean square), but the 24 of a metal on a carbide, nitride or boride, mostly measured as liquid drops and then raised by 28% (the median by which the solid metals' calculated surface energies exceed their liquids' measured surface tensions), were 1.3 J/m² too high on average, and their differences hardly beat predicting none (1.15 against 1.26 J/m²). The work functions of 41 faces, nearly all of elements, were 0.31 eV off, and 0.11 eV too low on average. Works between other compounds, and the distance, are unchecked. About a fifth of the library was added after this comparison: most of its magnets, ordered alloys and semimetals, every crystal of over 24 atoms, and those with Pr, Nd or a noble gas.", "properties": {"work of separation": {"bar": "missed, with an error in a change of 1.18 J/m², against a bar of 0.45 and 1.44 for predicting no change", "least_change_taken_as_resolved": "1.45 J/m²"}, "contact potential": {"bar": "missed, with an error in a change of 0.41 eV, against a bar of 0.30 and 0.82 for predicting no change", "least_change_taken_as_resolved": "0.45 eV"}}}, "known_limit": "Where a line on other endings gives only their values, their warnings weren't printed. Such an ending may have a field, charge in its bands, next to no gap or rearranged atoms, as about half of those in a test of junctions did.", "warnings": ["Nothing tests whether the two crystals would react, or whether this interface could be grown. Other faces, endings or oxygen contents can give very different values."], "substrate": {"formula": "YCu5", "space_group": "P6/mmm", "lattice_lengths_A": [4.995, 4.995, 4.01], "face": "(10-10)", "cells_in_the_ending": 1, "outer_planes_before_relaxing": "YCu, Cu at 1.4 Å, Cu₂ at 2.2 Å, Cu at 2.9 Å", "bare_work_function_eV": 3.37}, "film": {"formula": "Cu3Al", "space_group": "Pmmn", "lattice_lengths_A": [4.175, 5.096, 4.498], "face": "(001)", "cells_in_the_ending": 1, "outer_planes_before_relaxing": "Cu₂, CuAl at 0.8 Å, CuAl at 2.3 Å", "bare_work_function_eV": 4.73}, "fit": "1 cell of Cu₃Al(001) on 1 of YCu₅(10-10), with [100] along [0001], in 20.0 Å² and 42 atoms; the film is strained by −2.0% and −4.0% in the plane and +2.8% along its normal", "values": {"work_of_separation_J_per_m2": 3.09, "shortest_distance_across_A": 2.42, "contact_potential_eV": 1.36}, "standard_errors": {}, "definitions": {"work_of_separation_J_per_m2": "The energy to part the interface into two relaxed slabs, with the film still strained.", "shortest_distance_across_A": "The shortest distance between an atom of the substrate and one of the film.", "contact_potential_eV": "The film's work function less the substrate's, on the bare faces that join."}, "search": ["the learned potential PET-MAD, with D3's dispersion, relaxed 32 placings of 4 pairs of endings, and has a work of separation of 3.59 J/m² for this one", "YCu₅ ends, before relaxing and in one cell of its face, in YCu, Cu at 1.4 Å, Cu₂ at 2.2 Å, Cu at 2.9 Å", "Cu₃Al ends, before relaxing and in one cell of its face, in Cu₂, CuAl at 0.8 Å, CuAl at 2.3 Å"], "other_endings": ["in the same DFT with Cu₃Al ending in CuAl, Cu₂ at 0.8 Å, Cu₂ at 2.2 Å, which ranks 0.11 J/m² behind: contact potential +1.04 eV and work of separation 2.95 J/m²", "in the same DFT with YCu₅ ending in Cu, Cu₂ at 0.7 Å, Cu at 1.4 Å, YCu at 2.9 Å, which ranks 0.26 J/m² behind: contact potential +0.37 eV and work of separation 2.83 J/m²"], "bonding": "shortest distance across 2.42 Å (Cu–Cu, the film's atom first); contacts within 1.17 times their covalent radii and 0.7 Å of both atoms' shortest: Cu–Cu 10.0 per nm² at 2.42 Å, Cu–Y 25.0 per nm² at 2.88–3.09 Å", "structure": {"cell_A": [[4.01, 0.0, 0.0], [0.0, 4.995, 0.0], [0.0, 0.0, 38.4]], "symbols": "Cu Cu Cu Cu Y Cu Cu Cu Cu Cu Y Cu Cu Cu Cu Cu Y Cu Cu Cu Cu Al Al Cu Cu Cu Cu Cu Cu Al Al Cu Cu Cu Cu Cu Cu Al Al Cu Cu Cu", "substrate_atoms": 18, "positions_from_the_learned_potential_A": [[4.0, 4.99, 6.52], [2.0, 1.2, 7.21], [2.0, 3.79, 7.21], [4.01, 2.5, 7.7], [4.0, 0.0, 9.24], [2.0, 2.5, 9.27], [0.0, 2.5, 10.71], [2.01, 3.75, 11.41], [2.01, 1.25, 11.41], [0.0, 4.99, 12.13], [0.0, 2.5, 13.53], [2.01, 0.0, 13.55], [0.01, 0.01, 14.98], [2.01, 1.25, 15.71], [2.02, 3.76, 15.71], [0.01, 2.5, 16.35], [0.07, 0.01, 17.87], [2.02, 2.5, 17.81], [0.1, 1.27, 31.88], [0.1, 3.74, 31.87], [2.11, 2.5, 31.18], [2.11, 0.01, 31.24], [0.1, 2.51, 29.66], [0.1, 0.01, 29.64], [2.11, 1.25, 28.88], [2.11, 3.76, 28.88], [0.1, 1.25, 27.41], [0.1, 3.76, 27.41], [2.11, 2.51, 26.63], [2.11, 0.01, 26.6], [0.1, 2.5, 25.16], [0.1, 0.01, 25.14], [2.11, 1.27, 24.35], [2.11, 3.74, 24.35], [0.1, 1.27, 22.89], [0.1, 3.74, 22.89], [2.11, 2.5, 22.07], [2.11, 0.01, 22.13], [0.1, 2.5, 20.41], [0.1, 0.0, 20.71], [2.1, 1.21, 19.84], [2.1, 3.79, 19.84]], "relaxed_positions_A": [[4.0, 4.99, 6.52], [2.0, 1.2, 7.21], [2.0, 3.79, 7.21], [4.01, 2.5, 7.7], [4.0, 0.0, 9.24], [2.0, 2.5, 9.27], [0.0, 2.5, 10.71], [2.01, 3.75, 11.41], [2.01, 1.25, 11.41], [0.0, 4.99, 12.13], [0.01, 2.5, 13.54], [2.01, 0.0, 13.56], [0.01, 0.0, 15.0], [2.01, 1.24, 15.72], [2.01, 3.76, 15.72], [0.01, 2.5, 16.36], [0.07, 0.0, 17.9], [2.03, 2.5, 17.83], [0.09, 1.26, 32.0], [0.09, 3.74, 32.0], [2.1, 2.5, 31.3], [2.1, 0.0, 31.37], [0.1, 2.5, 29.78], [0.1, 0.0, 29.76], [2.1, 1.25, 29.01], [2.1, 3.76, 29.01], [0.1, 1.25, 27.54], [0.1, 3.75, 27.54], [2.1, 2.5, 26.75], [2.1, 0.01, 26.73], [0.1, 2.5, 25.29], [0.1, 0.0, 25.27], [2.1, 1.26, 24.44], [2.1, 3.74, 24.45], [0.1, 1.27, 22.99], [0.1, 3.74, 22.99], [2.1, 2.5, 22.14], [2.1, 0.0, 22.19], [0.09, 2.5, 20.54], [0.09, 0.0, 20.78], [2.1, 1.22, 19.89], [2.1, 3.78, 19.89]], "largest_force_eV_per_A": 0.017}, "run_times": ["structure search with the learned potential PET-MAD and D3 (42 atoms): 95 s on 16 vCPUs (AMD EPYC).", "r²SCAN+rVV10 relaxation of a slab in our DFT code, 7 runs (18 to 42 atoms): 18 to 93 s each on 16 vCPUs (AMD EPYC, Intel Xeon).", "r²SCAN+rVV10 single point of a slab in our DFT code, 7 runs (18 to 42 atoms): 16 to 86 s each on 16 vCPUs (AMD EPYC, Intel Xeon)."]}